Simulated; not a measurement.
{"formula": "CoGeON", "space_group": "P4/mmm", "property": "orbital make-up of the electronic states", "method": {"name": "r²SCAN, with Löwdin's projections of the states", "program": "our DFT code", "known_error": "In our tests on 61 crystals, our DFT code and VASP agreed within 0.05 eV on a centre and 1 point on a share nine times in ten, but another choice of orbitals often changes a share by 10 to 60% of itself, and typically moves a centre by 0.1 eV, or by 0.3 for an early metal's d and 0.7 for a metal's p."}, "notes": ["Our DFT code projects the states on free atoms' orbitals, made orthogonal by Löwdin's method, and our own script averages over energy, so counts and shares are approximate.", "A shell's centre is the mean energy of the middle 80% of its filled states, over all its element's atoms, and its marks are the means around their 10% and 90% points. Its count includes its share of the bonds, so a formally empty shell has one too.", "What a shell has below the lowest energy that is counted, as in the 2s bands of N, O and F, is left out, so its count can be short.", "Energies are from the Fermi level, and states are counted down to −12 eV, or −17 for Ge 4s. A shell may have gaps between its marks, so its centre is a mean and needn't be a level. Weight in a distant band can pull a mark far out, and the centre too.", "Densities of states are of both spins, and are converged to about 5%, except beside narrow peaks and in dips. Those at the Fermi level are averaged over about 0.1 eV, so beside a steep edge they take in its tail.", "The rest of the states lies in shells that aren't named, such as most elements' outer s, or in no orbital, as between the atoms. Most metals' empty p shells aren't projected on, so their neighbours' counts and shares take in part of that weight.", "The remaining notes are on the crystal's structure and ground state.", "r²SCAN can give a metal moments that are too large, or that the real one lacks, and can choose the wrong order."], "caution": "The crystal's structure or ground state is in some doubt; see the notes after the results.", "structure": {"cell": {"a": 2.995, "c": 4.375}, "sites": [["Co", "1a", 0, 0, 0], ["Ge", "1d", 0.5, 0.5, 0.5], ["O", "1c", 0.5, 0.5, 0], ["N", "1b", 0, 0, 0.5]], "relaxed_in": "r²SCAN", "starting_structure": "a calculated one from the Open Quantum Materials Database"}, "values": {"filled_shells": {"Co 3d": {"electrons_per_atom": 7.5, "centre_eV": -2.23, "lower_mark_eV": -5.6, "upper_mark_eV": -0.7}, "Ge 4s": {"electrons_per_atom": 1.2, "centre_eV": -7.36, "lower_mark_eV": -11.4, "upper_mark_eV": -1.0}, "Ge 4p": {"electrons_per_atom": 1.2, "centre_eV": -6.66, "lower_mark_eV": -9.4, "upper_mark_eV": -2.7}, "O 2p": {"electrons_per_atom": 5.1, "centre_eV": -5.98, "lower_mark_eV": -8.3, "upper_mark_eV": -2.5}, "N 2p": {"electrons_per_atom": 4.2, "centre_eV": -5.39, "lower_mark_eV": -9.5, "upper_mark_eV": -2.4}}, "states_at_the_fermi_level_per_eV_per_atom": 0.21, "mean_states_per_eV_per_atom_in_ranges_from_the_fermi_level": {"−1.5 to 0 eV": 0.57, "−0.3 to 0 eV": 0.19, "0 to 0.3 eV": 0.25, "0 to 1.5 eV": 0.25}, "shares_at_the_fermi_level_percent": {"Co 3d": 54, "Ge 4s": 15, "N 2p": 11, "O 2p": 10, "Ge 4p": 6, "the rest": 5}, "states_at_the_fermi_level_per_eV_per_atom_of_its_element": {"Co 3d": 0.45, "Ge 4s": 0.13, "Ge 4p": 0.049, "O 2p": 0.078, "N 2p": 0.087}}, "ground_state": {"method": "r²SCAN", "program": "our DFT code", "energy_above_hull_meV_per_atom": 530, "magnetic_order": "antiferromagnetic"}, "notes_on_the_results": {"notes": ["Within 1.5 eV of the Fermi level the density of states, per eV and atom and averaged over about 0.1 eV, is highest (1.02) at −0.75 eV. It stays above half of that from −1.38 to −0.48 eV. Within 1.5 eV of the Fermi level it is lowest (0.16) at +0.90 eV.", "The remaining notes are on the crystal's structure and ground state.", "In its magnetic order, a distortion strains the crystal by up to 0.3% and shifts atoms by up to 0.09 Å, which is averaged out in the structure that is given."]}, "run_times": {"this_property": ["Our DFT code, r²SCAN single point with density of states (16 atoms, 324 k-points, 1,936-point k-mesh for the density of states, spin-polarised): 86 s on 16 vCPUs (AMD EPYC)."]}}